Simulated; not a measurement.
{"formula": "Ru2TaIn", "space_group": "P4/mmm", "property": "plasma frequency and Fermi velocity", "method": {"name": "r²SCAN", "program": "The DFT code and BoltzTraP2 26.3.1", "known_error": "In our tests on 28 metals, its plasma frequencies missed the measured ones by 13% in the median and were mostly too high, most of all in the magnets Fe and FeSn, at 1.7 and 2.6 times the measured."}, "notes": ["BoltzTraP2 interpolated the bands from 1904 irreducible k-points. The sums over the Fermi surface are at 300 K, without spin–orbit coupling. The plasma frequency is Drude's, unscreened. All electrons are taken to have one mean free path λ, which isn't calculated. Correlations that make electrons heavier are left out."], "values": {"plasma_frequency_eV": 2.17, "rms_fermi_velocity_1e5_m_per_s": 5.79, "resistivity_times_mean_free_path_1e-16_ohm_m2": 63.4, "lowest_plasma_frequency_eV": 1.32, "highest_plasma_frequency_eV": 3.26, "resistivity_times_mean_free_path_along_best_axis_1e-16_ohm_m2": 30.9, "resistivity_times_mean_free_path_along_worst_axis_1e-16_ohm_m2": 134}, "structure": {"cell": {"a": 4.432, "c": 3.233}, "sites": [["Ru", "2e", 0, 0.5, 0.5], ["Ta", "1a", 0, 0, 0], ["In", "1c", 0.5, 0.5, 0]], "relaxed_in": "r²SCAN", "starting_structure": "a calculated one from the Open Quantum Materials Database"}, "ground_state": {"method": "r²SCAN", "program": "dft", "energy_above_hull_meV_per_atom": 93, "magnetic_order": "none"}, "notes_on_the_results": {"notes": ["The plasma frequency is 1.32 eV in the ab plane and 3.26 along c, with a root mean square of 2.17. On their own k-mesh, these sums have 0.085 states per eV and atom at the Fermi level.", "The resistivity times λ is 134 × 10⁻¹⁶ Ω m² in the ab plane and 30.9 along c, with a harmonic mean of 63.4.", "The remaining notes are on the crystal's structure and ground state.", "The crystal lies 93 meV per atom above another structure of this formula, one from the Materials Project in space group Fm-3m."]}, "run_times": {"this_property": ["r²SCAN single point with band energies, 6 runs (4 atoms, 686 k-points): from 10 s (bands at 120 k-points) to 25 s (bands at 720 k-points) on 4 vCPUs (Intel Xeon), summing to 99 s.", "r²SCAN single point with band energies (4 atoms, 686 k-points, bands at 1,904 k-points): 6 s on 16 vCPUs (AMD EPYC).", "BoltzTraP2, band interpolation and Boltzmann transport, 4 runs (4 atoms, 5 bands): from 5 s (120 irreducible k-points) to 29 s (1,904 irreducible k-points) on 4 vCPUs (AMD EPYC), summing to 49 s.", "Together these used 11 vCPU-minutes."]}}